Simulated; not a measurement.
{"formula": "AgAu2F8", "space_group": "P-1", "property": "magnetic ordering temperature, exchange couplings and magnons", "method": {"name": "r²SCAN+rVV10 fit to collinear orders' energies, with a classical Monte Carlo", "program": "The DFT code and UppASD 6.0.2", "known_error": "Our tests had too few crystals with such spins to give its error."}, "notes": ["These values belong to the calculated collinear order, which may well not be the real one, and another order would have others.", "The couplings are from the energies of collinear orders, with the relaxed crystal held. 14 runs were made, in cells of up to 22 atoms. The k-meshes have 60 to 80 points.", "The magnons are from linear spin-wave theory without anisotropy.", "The Curie–Weiss temperature is much rougher than an ordering temperature, and can have the wrong sign where couplings compete.", "A coupling's neighbours are the number of such pairs that an atom of its first site has, on average.", "With the same couplings, quantum spins S would have mean-field and Curie–Weiss temperatures (S + 1)/S times as large as these classical ones.", "The values leave out spin–orbit coupling.", "The remaining notes are on the crystal's structure and ground state.", "Without a U, the gap in r²SCAN+rVV10 of a compound with moments on an open d shell can be several times too narrow.", "r²SCAN+rVV10 can choose the wrong magnetic order, or give one to a crystal that really has none."], "caution": "The crystal's structure or ground state is in some doubt; see the notes after the results.", "structure": {"cell": {"a": 5.117, "b": 5.577, "c": 6.064, "alpha": 65.61, "beta": 85.08, "gamma": 85.2}, "sites": [["Ag", "1a", 0, 0, 0], ["Au", "2i", 0.2513, 0.3012, 0.3692], ["F", "2i", 0.2605, 0.6488, 0.1025], ["F", "2i", 0.2367, 0.4384, 0.6122], ["F", "2i", 0.2361, -0.044, 0.6292], ["F", "2i", 0.2849, 0.1486, 0.1293]], "relaxed_in": "r²SCAN+rVV10", "starting_structure": "a calculated one from the Alexandria database"}, "values": {"neel_temperature_K": 2.9, "mean_field_temperature_K": 4.8, "curie_weiss_temperature_K": -2.1, "model_keeps_the_order": true, "magnon_bandwidth_meV": 3.8, "fastest_magnon_speed_km_per_s": 1.4, "slowest_magnon_speed_km_per_s": 0.18, "mean_spins_with_what_they_induce_μB": {"Ag": 1.0}, "chief_couplings": [{"pair": "Ag–Ag", "distance_Å": 5.12, "neighbours": 2, "spins": "opposed", "J_meV": -0.34}, {"pair": "Ag–Ag", "distance_Å": 5.58, "neighbours": 2, "spins": "opposed", "J_meV": 0.0}, {"pair": "Ag–Ag", "distance_Å": 6.06, "neighbours": 2, "spins": "opposed", "J_meV": -0.15}, {"pair": "Ag–Ag", "distance_Å": 6.32, "neighbours": 2, "spins": "parallel", "J_meV": 0.23}, {"pair": "Ag–Ag", "distance_Å": 7.25, "neighbours": 2, "spins": "parallel", "J_meV": -0.08}, {"pair": "Ag–Ag", "distance_Å": 7.59, "neighbours": 2, "spins": "parallel", "J_meV": 0.02}, {"pair": "Ag–Ag", "distance_Å": 8.1, "neighbours": 2, "spins": "opposed", "J_meV": 0.05}]}, "ground_state": {"method": "r²SCAN+rVV10", "program": "dft", "energy_above_hull_meV_per_atom": 15, "magnetic_order": "antiferromagnetic", "kind_of_order_is_decided_in_this_method": false}, "notes_on_the_results": {"notes": ["They are fitted to E = −Σ J e·e over pairs of unit vectors, so a positive J favours parallel spins. There are 7 couplings, out to 8.1 Å, which take in those of longer bonds. The fit has no separate term for one bond within that reach, at 7.88 Å, so its coupling is either missing or taken in by others. They have as many terms as there are energies, so nothing tests the fit. Divalent silver is like divalent copper, for which KCuF₃ came out over four times too warm, and it has hardly been tested here.", "All of one atom's couplings add up to: Ag +1.24 meV. In such a sum each counts as positive where it favours this order. In the model, parallel spins lie 0.90 meV per spin above this order, with the structure held.", "In the model this order is stable against every small turn, so no spiral, canting or other order lies lower.", "The remaining notes are on the crystal's structure and ground state.", "The crystal's relaxation moved far from the starting structure.", "The crystal lies 15 meV per atom above another structure of this formula, a measured one (COD 1509209) in space group P2_1/c.", "The magnetic order is undecided, since the lowest states are too close to rank with confidence.", "The gap depends on the order: in r²SCAN+rVV10 and on the same k-points, another state, with a net moment of 1.0 μB per formula unit, has a gap that is 0.07 eV narrower."]}, "run_times": {"this_property": ["r²SCAN+rVV10 single point, 14 runs (22 atoms, spin-polarised): from 13 s (75 k-points) to 20 s (72 k-points) on 16 vCPUs (AMD EPYC), summing to 4.0 min.", "UppASD, classical Heisenberg Monte Carlo temperature scan with the model's ground state and spin waves (2 spins and 14 couplings per cell, supercells of some thousands of spins): 18 s on 16 vCPUs (AMD EPYC).", "Together these used 68 vCPU-minutes."]}}